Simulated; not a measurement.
{"formula": "AgZnF3", "space_group": "P4/mbm", "property": "lattice thermal conductivity", "of": {"temperature_K": 300}, "method": {"name": "harmonic phonons by finite displacements in r²SCAN", "program": "Our DFT code for the forces and phonopy 4.13 for the interpolation, with our own scripts for the force constants and sums", "known_error": "In our tests of r²SCAN, 11 of 136 crystals with a measured structure had an imaginary mode, and in 7 crystals whose lowest mode was at 20i to 73i cm⁻¹, VASP's lay within 9 cm⁻¹ of it."}, "notes": ["The remaining notes are on the crystal's structure and ground state.", "r²SCAN puts Cu's and Ag's filled d levels too high, so such a compound's gap is typically 1 to 2 eV too narrow, and can close."], "caution": "Some of these results are doubtful; see the notes after them.", "values": {"conductivity_W_per_m_K": null}, "structure": {"cell": {"a": 5.537, "c": 4.037}, "sites": [["Ag", "2c", 0, 0.5, 0.5], ["Zn", "2a", 0, 0, 0], ["F", "2b", 0, 0, 0.5], ["F", "4g", 0.1852, 0.6852, 0]], "relaxed_in": "r²SCAN", "starting_structure": "a calculated one from the Alexandria database"}, "ground_state": {"method": "r²SCAN", "program": "our DFT code", "energy_above_hull_meV_per_atom": 0, "magnetic_order": "none"}, "notes_on_the_results": {"notes": ["No conductivity was calculated, since the Boltzmann equation needs every phonon to be real.", "There are imaginary modes at 1 of the 7 wavevectors that were calculated. The lowest calculated mode is 53i cm⁻¹ at Z. It has 79% of its kinetic energy on F and 21% on Ag. F moves furthest. So the crystal would distort at 0 K, unless zero-point motion prevents it. Heat can make such a structure stable, which harmonic phonons can't show."]}, "run_times": {"this_property": ["Our DFT code, r²SCAN single point, 9 runs (10 atoms, 256 k-points): 13 to 48 s each on 4 vCPUs (Intel Xeon), summing to 5.9 min.", "Our DFT code, r²SCAN single point, 27 runs: from 12 s (20 atoms, 128 k-points) to 65 s (40 atoms, 64 k-points) on 16 vCPUs, summing to 13 min.", "Our DFT code, r²SCAN DFPT permittivity and Born charges with their ground state (10 atoms, 175 k-points, further k-points of its own for the field's response): 22 s on 16 vCPUs (Intel Xeon).", "phonopy, phonon spectrum and thermal properties from given force constants (10 atoms): 2 s on 4 vCPUs (Intel Xeon).", "phonopy, phonon density of states from given force constants (10 atoms): 2 s on 4 vCPUs (Intel Xeon).", "Together these used 4.1 vCPU-hours."]}}